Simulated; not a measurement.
{"formula": "BaFeSi4O10", "space_group": "P4/ncc", "property": "magnetic order and moments", "units": {"net spin moment": "μB per formula unit", "spin moment of Fe": "μB"}, "notes": ["An atom's calculated moment is the spin within a sphere whose radius is about 0.4 of its shortest bond. That isn't what is measured: in an ionic crystal it leaves out part of the ion's spin, a tenth in one test. So no difference from a measured moment is worked out.", "The measured volume is a single paper's, mostly at room temperature, and other papers' can differ from it by 1 or 2%.", "A ground state's magnetic order is among collinear orders.", "A ground state's net spin moment is of the spins alone.", "A ground state's spin moment of Fe is of the spin within an atomic sphere.", "A hybrid's magnetic order is among a few collinear orders from r²SCAN's search.", "The starting structure is a measured one from the Crystallography Open Database, with 64 atoms in the primitive cell.", "The ground states with a U are in r²SCAN+U (U = 2.5 eV on Fe) and PBE+U (U = 3.5 eV on Fe).", "Each ground state has the lowest of a few collinear magnetic orders, which needn't be the real crystal's.", "A method without structure_from relaxed the crystal itself. Its time sums all of its runs on this crystal, with any search of magnetic orders. A method with structure_from starts from that ground state, whose runs its time leaves out, and so does one with relaxed_again_from, which then relaxes the crystal by its own method. Runs on elements and free atoms, which many crystals share, are mostly left out too. Machines differ, so like runs' times can differ severalfold. K-points are counted before symmetry."], "caution": "Some of these results are doubtful; see the notes after them.", "calculated": {"the local density approximation": [{"method": "LDA", "program": "our DFT code", "qualified_as": {"magnetic order": "undecided"}, "values": {"magnetic order": "ferromagnetic", "net spin moment": 4.0, "spin moment of Fe": 3.25}, "volume_above_measured_percent": -2.6, "vCPU_hours": 2.5, "longest_run": "Our DFT code, LDA single point (128 atoms, 32 k-points, spin-polarised): 71 s on 16 vCPUs (AMD EPYC)"}], "GGAs": [{"method": "AM05", "program": "VASP 6.6.1", "qualified_as": {"magnetic order": "undecided", "net spin moment": "in its own antiferromagnetic order"}, "values": {"magnetic order": "antiferromagnetic", "net spin moment": 0.0, "spin moment of Fe": 3.31}, "volume_above_measured_percent": 2.0}, {"method": "BLYP", "program": "our DFT code", "qualified_as": {"magnetic order": "undecided"}, "values": {"magnetic order": "ferromagnetic", "net spin moment": 4.0, "spin moment of Fe": 3.33}, "volume_above_measured_percent": 6.8, "vCPU_hours": 1.1, "longest_run": "Our DFT code, BLYP single point with band energies (64 atoms, 75 k-points, bands at 15 k-points, spin-polarised): 39 s on 16 vCPUs (AMD EPYC)"}, {"method": "PBE", "program": "our DFT code", "qualified_as": {"magnetic order": "undecided", "net spin moment": "in its own antiferromagnetic order"}, "caution": "Some of these results are doubtful; see the notes after them.", "values": {"magnetic order": "antiferromagnetic", "net spin moment": 0.0, "spin moment of Fe": 3.33}, "volume_above_measured_percent": 4.3, "vCPU_hours": 1.2, "longest_run": "Our DFT code, PBE single point with band energies (64 atoms, 75 k-points, bands at 35 k-points, spin-polarised): 55 s on 16 vCPUs (AMD EPYC)", "notes_on_the_results": {"notes": ["The order that is lowest in the list has no final run to set against this one, so the pattern of the opposed spins is in doubt."]}}, {"method": "PBEsol", "program": "our DFT code", "qualified_as": {"magnetic order": "undecided", "net spin moment": "in its own antiferromagnetic order"}, "caution": "Some of these results are doubtful; see the notes after them.", "values": {"magnetic order": "antiferromagnetic", "net spin moment": 0.0, "spin moment of Fe": 3.3}, "volume_above_measured_percent": 0.8, "vCPU_hours": 1.1, "longest_run": "Our DFT code, PBEsol single point with band energies (64 atoms, 75 k-points, bands at 29 k-points, spin-polarised): 59 s on 16 vCPUs (AMD EPYC)", "notes_on_the_results": {"notes": ["The order that is lowest in the list has no final run to set against this one, so the pattern of the opposed spins is in doubt."]}}, {"method": "revPBE", "program": "our DFT code", "qualified_as": {"magnetic order": "undecided"}, "values": {"magnetic order": "ferromagnetic", "net spin moment": 4.0, "spin moment of Fe": 3.35}, "volume_above_measured_percent": 7.0, "vCPU_hours": 1.2, "longest_run": "Our DFT code, revPBE single point with band energies (64 atoms, 75 k-points, bands at 16 k-points, spin-polarised): 56 s on 16 vCPUs (AMD EPYC)"}, {"method": "RPBE", "program": "our DFT code", "qualified_as": {"magnetic order": "undecided"}, "values": {"magnetic order": "ferromagnetic", "net spin moment": 4.0, "spin moment of Fe": 3.36}, "volume_above_measured_percent": 7.9, "vCPU_hours": 1.3, "longest_run": "Our DFT code, RPBE single point (64 atoms, 75 k-points, spin-polarised): 52 s on 16 vCPUs (AMD EPYC)"}], "GGAs with dispersion forces": [{"method": "BEEF-vdW", "program": "VASP 6.6.1", "qualified_as": {"magnetic order": "undecided"}, "values": {"magnetic order": "ferromagnetic", "net spin moment": 4.0, "spin moment of Fe": 3.38}, "volume_above_measured_percent": 4.9}, {"method": "optB86b-vdW", "program": "VASP 6.6.1", "qualified_as": {"magnetic order": "undecided", "net spin moment": "in its own antiferromagnetic order"}, "values": {"magnetic order": "antiferromagnetic", "net spin moment": 0.0, "spin moment of Fe": 3.32}, "volume_above_measured_percent": 1.7}, {"method": "optB88-vdW", "program": "VASP 6.6.1", "qualified_as": {"magnetic order": "undecided", "net spin moment": "in its own antiferromagnetic order"}, "values": {"magnetic order": "antiferromagnetic", "net spin moment": 0.0, "spin moment of Fe": 3.32}, "volume_above_measured_percent": 2.2}, {"method": "PBE+D3", "program": "our DFT code", "qualified_as": {"magnetic order": "undecided", "net spin moment": "in its own antiferromagnetic order"}, "caution": "Some of these results are doubtful; see the notes after them.", "values": {"magnetic order": "antiferromagnetic", "net spin moment": 0.0, "spin moment of Fe": 3.31}, "volume_above_measured_percent": 2.0, "vCPU_hours": 1.3, "longest_run": "Our DFT code, PBE+D3 single point (64 atoms, 75 k-points, spin-polarised): 56 s on 16 vCPUs (AMD EPYC)", "notes_on_the_results": {"notes": ["The order that is lowest in the list has no final run to set against this one, so the pattern of the opposed spins is in doubt."]}}, {"method": "rev-vdW-DF2", "program": "VASP 6.6.1", "qualified_as": {"magnetic order": "undecided", "net spin moment": "in its own antiferromagnetic order"}, "values": {"magnetic order": "antiferromagnetic", "net spin moment": 0.0, "spin moment of Fe": 3.32}, "volume_above_measured_percent": 2.0}, {"method": "revPBE+D3", "program": "our DFT code", "qualified_as": {"magnetic order": "undecided"}, "caution": "Some of these results are doubtful; see the notes after them.", "values": {"magnetic order": "ferromagnetic", "net spin moment": 4.0, "spin moment of Fe": 3.33}, "volume_above_measured_percent": 2.5, "vCPU_hours": 1.2, "longest_run": "Our DFT code, revPBE+D3 single point with band energies (64 atoms, 75 k-points, bands at 16 k-points, spin-polarised): 53 s on 16 vCPUs (AMD EPYC)"}, {"method": "rVV10", "program": "VASP 6.6.1", "qualified_as": {"magnetic order": "undecided", "net spin moment": "in its own antiferromagnetic order"}, "values": {"magnetic order": "antiferromagnetic", "net spin moment": 0.0, "spin moment of Fe": 3.3}, "volume_above_measured_percent": 3.2}, {"method": "vdW-DF-cx", "program": "VASP 6.6.1", "qualified_as": {"magnetic order": "undecided", "net spin moment": "in its own antiferromagnetic order"}, "values": {"magnetic order": "antiferromagnetic", "net spin moment": 0.0, "spin moment of Fe": 3.32}, "volume_above_measured_percent": 1.4}, {"method": "vdW-DF2", "program": "VASP 6.6.1", "qualified_as": {"magnetic order": "undecided", "net spin moment": "in its own antiferromagnetic order"}, "values": {"magnetic order": "antiferromagnetic", "net spin moment": 0.0, "spin moment of Fe": 3.33}, "volume_above_measured_percent": 6.4}, {"method": "vdW-DF3-opt2", "program": "VASP 6.6.1", "qualified_as": {"magnetic order": "undecided", "net spin moment": "in its own antiferromagnetic order"}, "values": {"magnetic order": "antiferromagnetic", "net spin moment": 0.0, "spin moment of Fe": 3.31}, "volume_above_measured_percent": 1.5}], "meta-GGAs": [{"method": "LAK", "program": "VASP 6.6.1", "qualified_as": {"magnetic order": "undecided", "net spin moment": "in its own antiferromagnetic order"}, "values": {"magnetic order": "antiferromagnetic", "net spin moment": 0.0, "spin moment of Fe": 3.5}, "volume_above_measured_percent": 2.0}, {"method": "MS2", "program": "VASP 6.6.1", "qualified_as": {"magnetic order": "undecided"}, "values": {"magnetic order": "ferromagnetic", "net spin moment": 4.0, "spin moment of Fe": 3.33}, "volume_above_measured_percent": 1.4}, {"method": "revTPSS", "program": "VASP 6.6.1", "qualified_as": {"magnetic order": "undecided"}, "values": {"magnetic order": "ferromagnetic", "net spin moment": 4.0, "spin moment of Fe": 3.34}, "volume_above_measured_percent": 2.9}, {"method": "r²SCAN", "program": "our DFT code", "qualified_as": {"magnetic order": "undecided", "net spin moment": "in its own antiferromagnetic order"}, "values": {"magnetic order": "antiferromagnetic", "net spin moment": 0.0, "spin moment of Fe": 3.42}, "volume_above_measured_percent": 1.2, "vCPU_hours": 1.5, "longest_run": "Our DFT code, r²SCAN single point with band energies (64 atoms, 75 k-points, bands at 34 k-points, spin-polarised): 65 s on 16 vCPUs (AMD EPYC)"}, {"method": "r²SCAN", "program": "VASP 6.6.1", "qualified_as": {"magnetic order": "undecided", "net spin moment": "in its own antiferromagnetic order"}, "values": {"magnetic order": "antiferromagnetic", "net spin moment": 0.0, "spin moment of Fe": 3.42}, "volume_above_measured_percent": 1.3}, {"method": "r²SCAN+D3", "program": "our DFT code", "qualified_as": {"magnetic order": "undecided", "net spin moment": "in its own antiferromagnetic order"}, "caution": "Some of these results are doubtful; see the notes after them.", "values": {"magnetic order": "antiferromagnetic", "net spin moment": 0.0, "spin moment of Fe": 3.42}, "volume_above_measured_percent": 0.2, "vCPU_hours": 1.6, "longest_run": "Our DFT code, r²SCAN+D3 single point with band energies (64 atoms, 75 k-points, bands at 19 k-points, spin-polarised): 53 s on 16 vCPUs (AMD EPYC)"}, {"method": "r²SCAN+D4", "program": "our DFT code", "qualified_as": {"magnetic order": "undecided", "net spin moment": "in its own antiferromagnetic order"}, "values": {"magnetic order": "antiferromagnetic", "net spin moment": 0.0, "spin moment of Fe": 3.42}, "volume_above_measured_percent": 0.4, "vCPU_hours": 1.6, "longest_run": "Our DFT code, r²SCAN+D4 relaxation (64 atoms, 18 k-points, spin-polarised, 6 steps): 53 s on 16 vCPUs (AMD EPYC)"}, {"method": "r²SCAN+rVV10", "program": "our DFT code", "qualified_as": {"magnetic order": "undecided", "net spin moment": "in its own antiferromagnetic order"}, "values": {"magnetic order": "antiferromagnetic", "net spin moment": 0.0, "spin moment of Fe": 3.42}, "volume_above_measured_percent": 0.1, "vCPU_hours": 1.7, "longest_run": "Our DFT code, r²SCAN+rVV10 single point with band energies (64 atoms, 75 k-points, bands at 20 k-points, spin-polarised): 71 s on 16 vCPUs (AMD EPYC)"}], "functionals with a Hubbard U": [{"method": "PBE+U", "program": "our DFT code", "qualified_as": {"magnetic order": "undecided"}, "values": {"magnetic order": "ferromagnetic", "net spin moment": 4.0, "spin moment of Fe": 3.4}, "volume_above_measured_percent": 4.9, "vCPU_hours": 1.8, "longest_run": "Our DFT code, PBE+U search for the lowest filling of the orbitals (64 atoms, 4 k-points, spin-polarised, light settings): 76 s on 16 vCPUs (AMD EPYC)"}, {"method": "r²SCAN+U", "program": "our DFT code", "qualified_as": {"magnetic order": "undecided"}, "values": {"magnetic order": "ferromagnetic", "net spin moment": 4.0, "spin moment of Fe": 3.45}, "volume_above_measured_percent": 1.6, "vCPU_hours": 2.2, "longest_run": "Our DFT code, r²SCAN+U search for the lowest filling of the orbitals (64 atoms, 4 k-points, spin-polarised, light settings): 2.2 min on 4 vCPUs (AMD EPYC)"}], "hybrid functionals": [{"method": "B3LYP", "program": "our DFT code", "qualified_as": {"magnetic order": "undecided", "net spin moment": "in its own antiferromagnetic order"}, "values": {"magnetic order": "antiferromagnetic", "net spin moment": 0.0, "spin moment of Fe": 3.44}, "volume_above_measured_percent": 4.1, "vCPU_hours": 13, "longest_run": "Our DFT code, B3LYP single point (64 atoms, 4 k-points, spin-polarised): 9.1 min on 32 vCPUs (Intel Xeon)"}, {"method": "HSE06", "program": "our DFT code", "qualified_as": {"magnetic order": "undecided", "net spin moment": "in its own antiferromagnetic order"}, "values": {"magnetic order": "antiferromagnetic", "net spin moment": 0.0, "spin moment of Fe": 3.46}, "volume_above_measured_percent": 2.0, "vCPU_hours": 10, "longest_run": "Our DFT code, HSE06 single point (64 atoms, 4 k-points, spin-polarised): 3.6 min on 32 vCPUs (AMD EPYC)"}, {"method": "HSE06+D3", "program": "our DFT code", "qualified_as": {"magnetic order": "undecided", "net spin moment": "in its own antiferromagnetic order"}, "caution": "Some of these results are doubtful; see the notes after them.", "values": {"magnetic order": "antiferromagnetic", "net spin moment": 0.0, "spin moment of Fe": 3.44}, "volume_above_measured_percent": -0.5, "vCPU_hours": 11, "longest_run": "Our DFT code, HSE06+D3 single point (64 atoms, 4 k-points, spin-polarised): 10 min on 16 vCPUs (Intel Xeon)"}, {"method": "HSEsol", "program": "our DFT code", "qualified_as": {"magnetic order": "undecided", "net spin moment": "in its own antiferromagnetic order"}, "values": {"magnetic order": "antiferromagnetic", "net spin moment": 0.0, "spin moment of Fe": 3.44}, "volume_above_measured_percent": -0.4, "vCPU_hours": 55, "longest_run": "Our DFT code, HSEsol relaxation (64 atoms, 4 k-points, spin-polarised, 8 steps): 25 min on 32 vCPUs (Intel Xeon)"}, {"method": "PBE0", "program": "our DFT code", "qualified_as": {"magnetic order": "undecided", "net spin moment": "in its own antiferromagnetic order"}, "values": {"magnetic order": "antiferromagnetic", "net spin moment": 0.0, "spin moment of Fe": 3.46}, "volume_above_measured_percent": 1.9, "vCPU_hours": 12, "longest_run": "Our DFT code, PBE0 single point (64 atoms, 4 k-points, spin-polarised): 6.8 min on 32 vCPUs (Intel Xeon)"}, {"method": "r²SCAN0", "program": "our DFT code", "qualified_as": {"magnetic order": "undecided", "net spin moment": "in its own antiferromagnetic order"}, "values": {"magnetic order": "antiferromagnetic", "net spin moment": 0.0, "spin moment of Fe": 3.5}, "volume_above_measured_percent": 0.2, "vCPU_hours": 11, "longest_run": "Our DFT code, r²SCAN0 single point (64 atoms, 4 k-points, spin-polarised): 4.7 min on 32 vCPUs (Intel Xeon)"}, {"method": "r²SCANh", "program": "our DFT code", "qualified_as": {"magnetic order": "undecided", "net spin moment": "in its own antiferromagnetic order"}, "values": {"magnetic order": "antiferromagnetic", "net spin moment": 0.0, "spin moment of Fe": 3.46}, "volume_above_measured_percent": 0.8, "vCPU_hours": 9.4, "longest_run": "Our DFT code, r²SCANh single point (64 atoms, 4 k-points, spin-polarised): 3.0 min on 32 vCPUs (AMD EPYC)"}]}, "without_a_value": [{"methods": ["SCAN in VASP"], "why": "Our set-up doesn't run it."}, {"methods": ["OFR2 in VASP"], "why": "Our set-up doesn't run it."}], "notes_on_the_results": {"notes_on_several_methods": [{"methods": ["PBE+D3", "revPBE+D3", "r²SCAN+D3", "HSE06+D3"], "note": "D3's coefficients change steeply with this crystal's size, which may have given it a false cell, energy, modulus or magnetic order."}]}}